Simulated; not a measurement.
{"formula": "Ga7AlAs8", "space_group": "F-43m", "property": "a dopant's or impurity's charge states, levels and formation energy", "of": {"defect": "C on Ga's site", "site": ["Ga", "4a", 0, 0, 0]}, "series": ["Guests on Ga's site in Ga7AlAs8 (F-43m)", "C on Ga's site in different crystals"], "results": {"r²SCAN": {"method": {"name": "r²SCAN supercell at one k-point, searched from several starting structures in PBEsol, corrected for its size, and set against HSE06's band edges, with the energies of the states that are stable or nearly so from a larger supercell of 128 atoms at four k-points", "program": "VASP 6.6.1 for the supercells and the alignment of the band edges, and our DFT code for the host's permittivities, gap in HSE06 and competing phases, with our own scripts for the search, the relaxations and the size correction", "known_error": "As it's run here, 16 levels of single donors were 0.12 eV from measured ones on average, or 39% of their mean depth. It gave no value for 4 more, which may be the harder ones. The tests of the method as it's run here weren't blind: the calculation, and our rules for which values count, were refined after results on those cases had been seen, though nothing was fitted to them. With earlier builds and no larger supercell, a blind test missed our pass mark on 20 donors, whose depths were 0.15 eV from measured ones on average (75% of the mean depth). Formation energies were checked only for 8 interstitial 3d metals in Si, and were 0.43 eV (16%) from measured ones on average, and mostly too low.", "formation_energies": "They are VASP's, all raised by 0.01 eV, which is our DFT code's difference from it on single points at a charge of +1, each with its own elements. That is because VASP's PAW files here are lighter."}, "values": {"host_band_gap_in_HSE06_eV": 1.48, "stable_charges": [1, 0, -1], "further_charges_may_be_stable": true, "transition_levels": [{"charges": "+1/0", "above_valence_band_eV": 0.98, "below_conduction_band_eV": 0.5}, {"charges": "0/-1", "above_valence_band_eV": 1.27, "below_conduction_band_eV": 0.22}], "formation_energy_with_fermi_level_at_valence_band_top_eV": {"+1": 3.29, "0": 4.28, "-1": 5.54}, "formation_energy_with_fermi_level_in_mid_gap_eV": 4.03, "growth_for_these_energies": {"favours_the_defect": "most", "chemical_potentials_from_elements_at_0_K_eV": {"C": 0.0, "Ga": -0.9}, "in_equilibrium_with": ["elemental As", "elemental C", "solid GaAs from the Materials Project"]}, "unpaired_electrons": {"+1": 0, "0": 1, "-1": 0}}, "bader_charges": {"method": "Bader's partition of r²SCAN's density in our DFT code, on VASP's structures and spins, in units of e. They are usually much smaller than formal charges.", "by_the_cell's_charge": {"+1": {"guest": -0.82, "atom_that_it_replaces": 0.77, "nearest_neighbours": [{"element": "As", "count": 4, "mean_charge": -0.28, "in_the_perfect_crystal": -0.77}]}, "0": {"guest": -0.76, "atom_that_it_replaces": 0.77, "nearest_neighbours": [{"element": "As", "count": 4, "mean_charge": -0.33, "in_the_perfect_crystal": -0.77}]}, "−1": {"guest": -0.92, "atom_that_it_replaces": 0.77, "nearest_neighbours": [{"element": "As", "count": 3, "mean_charge": -0.21, "in_the_perfect_crystal": -0.77}]}}}, "second_code": {"method": "Our DFT code repeated the stable states in r²SCAN as single points on VASP's structures and spins, with its own PAW files and its own energies of the elements. It then searched each for a lower electronic state, with the spin free and the atoms held. The structures, the band edges, any change in a larger supercell and any hydrogen-like estimate are taken from the first calculation, so those aren't checked.", "levels_above_valence_band": {"(+1/0)": {"VASP_eV": 0.98, "dft_eV": 0.99, "difference_as_percent_of_the_gap": 0.7}, "(0/−1)": {"VASP_eV": 1.27, "dft_eV": 1.25, "difference_as_percent_of_the_gap": -1.1}}, "formation_energy_from_the_elements_in_mid_gap": {"VASP_eV": 4.92, "dft_eV": 4.94, "difference_as_percent": 0.3}, "search_by_charge": {"+1": "It found no state more than 0.05 eV lower.", "0": "It found no state more than 0.05 eV lower.", "−1": "It found no state more than 0.05 eV lower."}}, "g0w0": {"method": "Our DFT code ran G₀W₀ from r²SCAN, without spin–orbit coupling, on the host's own cell, with a k-mesh of 2×2×2, and on the defect's closed shells, with the supercell's 64 sites and one k-point. A closed shell's quasiparticle gives the level with the atoms held, and our own code corrects that for the cell's size, taking its charge as a point. VASP's energy of the relaxation that follows is added where an electron leaves, and subtracted where one arrives. A level that takes several electrons at once is the mean of its steps. These levels weren't converged in the cell's size or checked against measurements, and a d or f level can depend strongly on the functional from which G₀W₀ starts.", "host's_gap_eV": 1.55, "levels": {"(+1/0)": {"r²SCAN's_level_as_percent_of_HSE06's_gap": 66, "G₀W₀'s_level_above_its_valence_band_eV": 1.18, "as_percent_of_its_gap": 76, "steps": [{"from_charge": 1, "to_charge": 0, "G₀W₀'s_level_with_the_atoms_held_eV": 1.21, "r²SCAN's_relaxation_energy_eV": 0.12, "change_in_a_larger_supercell_eV": 0.09}]}, "(0/−1)": {"r²SCAN's_level_as_percent_of_HSE06's_gap": 85, "G₀W₀'s_level_above_its_valence_band_eV": 1.34, "as_percent_of_its_gap": 87, "steps": [{"from_charge": -1, "to_charge": 0, "G₀W₀'s_level_with_the_atoms_held_eV": 0.78, "r²SCAN's_relaxation_energy_eV": 0.58, "change_in_a_larger_supercell_eV": -0.02}]}}}}, "HSE06": {"method": {"name": "HSE06 supercell at one k-point, with the atoms relaxed from where r²SCAN left them after a search in PBEsol, and corrected for its size, with r²SCAN's changes of energy in a larger supercell of 128 atoms at four k-points", "program": "Our DFT code, after the semilocal runs in VASP 6.6.1, with our own scripts for the search, the relaxations and the size correction", "known_error": "As it's run here, 19 levels of single donors were 0.10 eV from measured ones on average, or 32% of their mean depth. It gave no value for 1 more, which may be the harder ones. The tests of the method as it's run here weren't blind: the calculation, and our rules for which values count, were refined after results on those cases had been seen, though nothing was fitted to them. With an earlier build of VASP, no larger supercell and the atoms held, a blind test missed our pass mark on 20 donors, whose depths were 0.13 eV from measured ones on average (59% of the mean depth)."}, "values": {"host_band_gap_eV": 1.48, "stable_charges": [1, 0, -1], "further_charges_may_be_stable": true, "transition_levels": [{"charges": "+1/0", "above_valence_band_eV": 1.16, "below_conduction_band_eV": 0.32}, {"charges": "0/-1", "above_valence_band_eV": 1.35, "below_conduction_band_eV": 0.14}], "capture_of_a_carrier": {"check_of_the_relaxation_energy": {"method": "r²SCAN in VASP, on its own structures, corrected for each cell's size", "in_the_first_supercell_at_one_k_point_eV": 0.08, "in_128_atoms_with_four_k_points_eV": 0.12}, "charge_before": 0, "captures": "hole", "zero_phonon_line_eV": 1.16, "relaxation_energy_eV": 0.11, "mean_phonon_energy_meV": 28, "huang_rhys_factor": 3.8, "classical_barrier_to_nonradiative_capture_eV": 2.59, "emission_peak_if_radiative_eV": 1.05, "emission_width_at_300_K_eV": 0.18}}}, "DD-RSH-CAM": {"method": {"name": "DD-RSH-CAM supercell at one k-point, with the atoms relaxed from where r²SCAN left them after a search in PBEsol, and corrected for its size, with r²SCAN's changes of energy in a larger supercell of 128 atoms at four k-points", "program": "Our DFT code, after the semilocal runs in VASP 6.6.1, with our own scripts for the search, the relaxations and the size correction", "known_error": "As it's run here, 20 levels of single donors were 0.15 eV from measured ones on average, or 50% of their mean depth, and mostly too deep. The tests of the method as it's run here weren't blind: the calculation, and our rules for which values count, were refined after results on those cases had been seen, though nothing was fitted to them. With an earlier build of VASP, no larger supercell and the atoms held, a blind test missed our pass mark on 17 donors, whose depths were 0.19 eV from measured ones on average (79% of the mean depth)."}, "values": {"host_band_gap_eV": 1.71, "stable_charges": [1, 0, -1], "further_charges_may_be_stable": true, "transition_levels": [{"charges": "+1/0", "above_valence_band_eV": 1.14, "below_conduction_band_eV": 0.57}, {"charges": "0/-1", "above_valence_band_eV": 1.46, "below_conduction_band_eV": 0.25}], "capture_of_a_carrier": {"check_of_the_relaxation_energy": {"method": "r²SCAN in VASP, on its own structures, corrected for each cell's size", "in_the_first_supercell_at_one_k_point_eV": 0.08, "in_128_atoms_with_four_k_points_eV": 0.12}, "charge_before": 0, "captures": "hole", "zero_phonon_line_eV": 1.14, "relaxation_energy_eV": 0.12, "mean_phonon_energy_meV": 29, "huang_rhys_factor": 4.3, "classical_barrier_to_nonradiative_capture_eV": 2.1, "emission_peak_if_radiative_eV": 1.02, "emission_width_at_300_K_eV": 0.2}}}}, "formation_energy_from_the_elements_in_mid_gap": {"about": "The guest comes from its element at 0 K, and any atom that it replaces returns to its own, so no compound limits their chemical potentials. The Fermi level is in the middle of HSE06's gap, and each method has its own lowest charge there. The elements have r²SCAN's structures and magnetic orders in each method, but for weak moments and moves worth under 0.05 eV, and any change that r²SCAN found in a larger supercell is added in each. Unless it's noted otherwise, the r²SCAN and rev-vdW-DF2 values are VASP's, shifted by our DFT code's difference from it on single points in r²SCAN. The HSE06 value comes from the same code and supercells as its levels, with no dispersion forces. The rev-vdW-DF2 value comes from single points in VASP on r²SCAN's structures and spins, at each charge within 0.5 eV of the lowest in r²SCAN. HSE06's and rev-vdW-DF2's formation energies haven't been checked against measurements.", "r²SCAN": {"program": "VASP, shifted towards our DFT code", "charge": 1, "energy_eV": 4.94}, "HSE06": {"program": "our DFT code", "charge": 1, "energy_eV": 4.91, "by_charge_with_fermi_level_at_valence_band_top_eV": {"+1": 4.17, "0": 5.33, "−1": 6.67}}, "rev-vdW-DF2": {"program": "VASP, shifted towards our DFT code", "charge": 1, "energy_eV": 4.22}, "agreement": {"on_the_sign": "they agree", "spread_eV": 0.72, "spread_as_percent_of_the_mean_size": 15}}, "explaining_quantities": {"about": "These are for the first supercell, and the charges that came out stable, except those whose energy is only an estimate. Each functional relaxes from the last one's structure, and stops once it's predicted to gain under 8 meV more (16 in r²SCAN, after its first step), so distances may be a few hundredths of an Å off its own minimum, or still the last one's. One k-point can split bonds that should be equal, by as much as 6% for a soft centre in a narrow gap, and so a splitting of that size doesn't show a real distortion. A guest's move off its site may be false too. Orbitals are Kohn–Sham ones at the supercell's one k-point, which misses the band edges, and count from that functional's own valence-band top with no correction for the cell's charge, so they aren't transition levels. The nearest atoms needn't all be bonded.", "host_band_edges_on_r²SCAN's_structure_with_the_mean_potentials_aligned": {"r²SCAN": {"valence_band_top_eV": 0.0, "conduction_band_bottom_eV": 1.06}, "HSE06": {"valence_band_top_eV": -0.17, "conduction_band_bottom_eV": 1.31}}, "host_static_permittivity_in_r²SCAN_principal_values": [13.1, 13.1, 13.1], "r²SCAN": {"moments_and_shares": "within VASP's atomic spheres", "nearest_atoms_of_the_replaced_atom_Å": {"As": [2.45, 2.46, 2.46, 2.46]}, "by_charge": {"+1": {"nearest_atoms_Å": {"As": [2.11, 2.11, 2.11, 2.12]}, "guest_off_its_site_Å": 0.02, "largest_move_of_a_host_atom_Å": 0.35, "the_cell's_moment_μB": 0, "highest_filled_orbital": {"eV": -0.24, "percent_on_the_guest": 0}, "lowest_empty_orbital": {"eV": 0.92, "percent_on_the_guest": 14}}, "0": {"nearest_atoms_Å": {"As": [2.13, 2.13, 2.13, 2.13]}, "guest_off_its_site_Å": 0.02, "largest_move_of_a_host_atom_Å": 0.35, "the_cell's_moment_μB": 1, "moment_on_the_guest_μB": 0.12, "highest_filled_orbital": {"eV": 0.76, "percent_on_the_guest": 15}, "lowest_empty_orbital": {"eV": 1.03, "percent_on_the_guest": 13}}, "-1": {"nearest_atoms_Å": {"As": [1.99, 1.99, 1.99], "Ga": [3.2]}, "guest_off_its_site_Å": 1.08, "largest_move_of_a_host_atom_Å": 0.35, "the_cell's_moment_μB": 0, "highest_filled_orbital": {"eV": 0.36, "percent_on_the_guest": 29}, "lowest_empty_orbital": {"eV": 1.33, "percent_on_the_guest": 19}}}}, "HSE06": {"moments_and_shares": "Hirshfeld's and Voronoi's, in our DFT code", "nearest_atoms_of_the_replaced_atom_Å": {"As": [2.45, 2.46, 2.46, 2.46]}, "by_charge": {"+1": {"nearest_atoms_Å": {"As": [2.1, 2.11, 2.11, 2.12]}, "guest_off_its_site_Å": 0.02, "largest_move_of_a_host_atom_Å": 0.35, "the_cell's_moment_μB": 0, "highest_filled_orbital": {"eV": -0.26, "percent_on_the_guest": 1}, "lowest_empty_orbital": {"eV": 1.36, "percent_on_the_guest": 10}}, "0": {"nearest_atoms_Å": {"As": [2.12, 2.13, 2.13, 2.13]}, "guest_off_its_site_Å": 0.01, "largest_move_of_a_host_atom_Å": 0.34, "the_cell's_moment_μB": 1, "moment_on_the_guest_μB": 0.12, "highest_filled_orbital": {"eV": 0.96, "percent_on_the_guest": 11}, "lowest_empty_orbital": {"eV": 1.45, "percent_on_the_guest": 10}}, "-1": {"nearest_atoms_Å": {"As": [1.98, 1.98, 1.99], "Ga": [3.19]}, "guest_off_its_site_Å": 1.09, "largest_move_of_a_host_atom_Å": 0.35, "the_cell's_moment_μB": 0, "highest_filled_orbital": {"eV": 0.4, "percent_on_the_guest": 33}, "lowest_empty_orbital": {"eV": 1.74, "percent_on_the_guest": 14}}}}, "DD-RSH-CAM": {"moments_and_shares": "Hirshfeld's and Voronoi's, in our DFT code", "nearest_atoms_of_the_replaced_atom_Å": {"As": [2.46, 2.46, 2.46, 2.46]}, "by_charge": {"+1": {"nearest_atoms_Å": {"As": [2.1, 2.1, 2.1, 2.11]}, "guest_off_its_site_Å": 0.01, "largest_move_of_a_host_atom_Å": 0.36, "the_cell's_moment_μB": 0, "highest_filled_orbital": {"eV": -0.25, "percent_on_the_guest": 1}, "lowest_empty_orbital": {"eV": 1.38, "percent_on_the_guest": 10}}, "0": {"nearest_atoms_Å": {"As": [2.12, 2.13, 2.13, 2.13]}, "guest_off_its_site_Å": 0.02, "largest_move_of_a_host_atom_Å": 0.35, "the_cell's_moment_μB": 1, "moment_on_the_guest_μB": 0.13, "highest_filled_orbital": {"eV": 0.88, "percent_on_the_guest": 11}, "lowest_empty_orbital": {"eV": 1.48, "percent_on_the_guest": 10}}, "-1": {"nearest_atoms_Å": {"As": [1.98, 1.98, 1.99], "Ga": [3.17]}, "guest_off_its_site_Å": 1.12, "largest_move_of_a_host_atom_Å": 0.35, "the_cell's_moment_μB": 0, "highest_filled_orbital": {"eV": 0.35, "percent_on_the_guest": 31}, "lowest_empty_orbital": {"eV": 1.81, "percent_on_the_guest": 16}}}}}, "structure": {"host": {"relaxed_in": "r²SCAN", "relaxed_by": "our DFT code", "cell": {"a": 11.34}, "sites": [["Ga", "4a", 0, 0, 0], ["Ga", "24g", 0.0002, 0.25, 0.25], ["Al", "4b", 0.5, 0.5, 0.5], ["As", "16e", 0.3751, 0.3751, 0.3751], ["As", "16e", 0.875, 0.875, 0.875]], "starting_structure": "an ordered model of a disordered alloy, made by putting other elements into a structure from the Materials Project or the Crystallography Open Database and relaxing it with the learned potential PET-OMat"}, "defect_in_r²SCAN": {"supercell_vectors_Å": [[0.0, 11.34, 0.0], [-11.34, 0.0, 0.0], [0.0, 0.0, 11.34]], "the_16_nearest_atoms_from_the_guest_by_charge_Å": {"+1": [["As", -1.21, -1.21, -1.23], ["As", 1.23, -1.21, 1.21], ["As", -1.21, 1.23, 1.21], ["As", 1.22, 1.22, -1.23], ["Ga", -0.03, -2.77, 2.77], ["Ga", -2.77, -0.03, 2.77], ["Ga", -2.77, -2.77, 0.03], ["Ga", 0.06, 2.79, 2.77], ["Ga", 2.79, 0.06, 2.77], ["Ga", -2.77, 2.79, -0.06], ["Ga", 2.79, -2.77, -0.06], ["Ga", 0.06, -2.77, -2.79], ["Ga", -2.77, 0.06, -2.79], ["Ga", 2.79, 2.79, 0.03], ["Ga", 2.79, -0.03, -2.79], ["Ga", -0.03, 2.79, -2.79]], "0": [["As", 1.23, 1.23, -1.23], ["As", -1.21, -1.21, -1.27], ["As", -1.21, 1.27, 1.21], ["As", 1.27, -1.21, 1.21], ["Ga", -2.76, -2.76, -0.01], ["Ga", -2.76, 0.01, 2.76], ["Ga", 0.01, -2.76, 2.76], ["Ga", -2.77, 0.02, -2.79], ["Ga", 0.02, -2.77, -2.79], ["Ga", -2.77, 2.79, -0.02], ["Ga", 2.79, -2.77, -0.02], ["Ga", 0.02, 2.79, 2.77], ["Ga", 2.79, 0.02, 2.77], ["Ga", 2.79, -0.03, -2.78], ["Ga", -0.03, 2.79, -2.78], ["Ga", 2.79, 2.79, 0.03]], "-1": [["As", -0.69, 1.73, 0.69], ["As", -0.7, -0.7, -1.73], ["As", 1.73, -0.7, 0.7], ["Ga", -2.22, -2.23, -0.58], ["Ga", -2.23, 0.58, 2.23], ["Ga", 0.58, -2.23, 2.23], ["As", 1.95, 1.94, -1.96], ["As", -3.65, -0.81, 0.81], ["As", -0.81, -0.81, 3.66], ["As", -0.81, -3.67, 0.81], ["Ga", -2.11, 3.37, -0.66], ["Ga", 0.67, 3.37, 2.11], ["Ga", 3.37, 0.65, 2.11], ["Ga", -2.12, 0.65, -3.37], ["Ga", 0.65, -2.12, -3.37], ["Ga", 3.37, -2.12, -0.66]]}}}, "notes": {"on all the methods": ["Charges from +1 to −1 were calculated, in a supercell of 64 atoms whose images lie 11.3 Å apart. There, at one mean-value k-point, away from Γ, VASP relaxed 52 defect structures with PBEsol, and then, with r²SCAN, the best at each charge that the defect held. A relaxation stops, often at its first step in the second functional, once it is predicted to gain under 4 meV more in the first or 8 meV in the second (16 after its first step), and that gain is counted. One that runs out of steps may have up to 50 meV left. The size correction (after Kumagai and Oba) uses a static permittivity of 13.1. Of the structures in PBEsol, 20 began from random distortions on the reported site, at charges of +1, 0 and −1. Where PBEsol left other forms near the best there, the lowest few were relaxed in r²SCAN too. Last, two in PBEsol began from the best structure of a nearby charge. That stage, with its finds carried to nearby charges, lowered the first supercell's own state by 0.11 eV at −1. Each of two sites of Ga had its own search through the charges. The numbers here are for the site Ga1, on which the defect costs least in r²SCAN, to within 0.05 eV, at a charge of 0.", "The levels on the other site are only for information, and are from r²SCAN's energies in the first supercell, counted from HSE06's valence-band top. On Ga2 it costs 0.05 eV more in mid-gap, and has (+1/0) at 0.86 eV; (0/−1) at 1.37 eV.", "Only the nearest neighbours are listed, so longer bonds may be left out.", "An element's sites are numbered in the order in which the structure lists them.", "Every value leaves out spin–orbit coupling, which in r²SCAN narrows the host's gap by 0.10 eV (10%).", "The host was relaxed with its symmetry kept. On a coarser k-mesh that both codes took, VASP's gap with the supercell's PAW files differs from our DFT code's in HSE06 by −0.015 eV (−1.0%), and in DD-RSH-CAM by −0.066 eV (−3.8%). The conduction-band bottom is set by our DFT code's gap, so depths below it from VASP's cells would change by as much against VASP's own.", "DD-RSH-CAM's share of exact exchange comes from the electronic permittivity in r²SCAN, and wasn't made self-consistent. Fitted to the screening in the random-phase approximation on r²SCAN's bands, its inverse range is 1.20 Å⁻¹.", "The search can still miss a lower structure. In 91 settled defects of a random sample, twelve further random starting structures at each charge that they held lowered the least energy at some Fermi level by over 0.1 eV in 11, in r²SCAN's first supercell. The median of those falls was 0.4 eV (17% of the gap), and the largest 1.9 eV. Counting unstable charges too, 27 of 424 states fell by over 0.1 eV. This record's values include no such further random structures.", "At a charge of −1, the stage with random starts replaced the search's earlier state, for a gain of under 0.5 eV. That earlier state didn't go on to any larger supercell or hybrid, where it could be the lower. ", "To scale any error here, 0.1 eV is 6.7% of this crystal's gap in HSE06. The tests and other runs of ours that the methods' notes cite mostly used earlier builds of the programs."], "on r²SCAN": ["Aligned by the mean electrostatic potential, HSE06's valence-band top lies 0.17 eV below r²SCAN's, and its conduction-band bottom 0.25 eV above r²SCAN's, whose gap is 1.06 eV with the supercell's settings. Unless it is said below, a deep level stays put while those edges move, so its depth changes by that edge's shift.", "With r²SCAN, VASP also relaxed the states that are stable or nearly so in a larger supercell, of 128 atoms whose images lie 16.0 Å apart, and corrected them likewise. That changed their energies by +0.02 eV at +1, +0.11 eV at 0 and +0.09 eV at −1. In that cell they and the perfect crystal were last relaxed with four k-points in place of one, which by itself changed their energies by up to 0.04 eV. The results include those changes, while the structures and the relaxation that follows a capture are the first cell's. Any other charge takes the change of the nearest one that was repeated. Counting from the valence-band top, the first cell alone gave (+1/0) at 0.90 eV; (0/−1) at 1.29 eV.", "At a charge of +1, it has 4 As at 2.11 Å, where Ga had 4 As at 2.46 Å. At a charge of 0, with one unpaired electron, it has 4 As at 2.13 Å, where Ga had 4 As at 2.46 Å. At a charge of −1, it has 3 As at 1.99 Å, where Ga had 4 As at 2.46 Å (of which 1 As is now 3.38 Å away), and lies 1.1 Å off the site.", "These energies put the crystal 2 meV per atom above its competing phases of other formulas, which is within the functional's error, so it is taken as level with them, which narrows the chemical potentials' range or fixes them.", "At a charge of 0 the defect can capture a hole from the valence-band top, which frees 0.98 eV. The atoms then move, by 1.4 amu^½ Å in mass-weighted distance, and give 0.08 eV to phonons, so the emission peaks at 0.90 eV. They relax too little within the cell for the phonons' energy to be told from noise, but by a classical estimate the band is 0.15 eV wide at half its height at 300 K. As it came, that energy is 26 meV, for a Huang–Rhys factor of 3.2, which is only for information. The two states' parabolas cross 2.4 eV up, which is the classical barrier to capture without light. Any error in HSE06's gap passes into these energies. With so little relaxation the barrier can't be told from noise either. In our tests of an earlier version of this method in GaN, emission peaks were 0.15 to 0.9 eV too low, or 4 to 26% of its gap.", "The search stops at a charge of −1, though the defect may have room for more electrons. So a level may be missing, and the formation energy too high where the Fermi level is high.", "The level (0/−1) lies inside r²SCAN's own conduction band, and would leave the gap if it moved with that edge to HSE06's.", "The chemical potentials rest on energies at 0 K in r²SCAN, by our DFT code, of the elements, the host and any competing phases, each relaxed within its symmetry and searched for lower magnetic states in small cells. Those phases were picked from lists of known and predicted crystals by earlier calculations and learned potentials' estimates, so one may have been missed. Unmeasured cells that seem to be only the host with a little of the guest weren't counted."], "on HSE06": ["Our DFT code then relaxed the perfect cell and four of the defect's structures in HSE06, on the same lattice. The perfect cell's atoms hardly moved. The valence-band top and the gap of 1.48 eV are HSE06's by our DFT code for the crystal's own cell, whose atoms were relaxed likewise, but on a k-mesh and with its symmetry kept. That hardly changed the gap.", "At each structure's end our DFT code searched for a lower electronic state, with the net spin free. The atoms were held in that search, so it can miss a state that is lower only once they have moved. For the states that count it found none more than 0.03 eV lower.", "With r²SCAN, VASP also relaxed the states that are stable or nearly so in a larger supercell, of 128 atoms whose images lie 16.0 Å apart, and corrected them likewise. That changed their energies by +0.02 eV at +1, +0.11 eV at 0 and +0.09 eV at −1. In that cell they and the perfect crystal were last relaxed with four k-points in place of one, which by itself changed their energies by up to 0.04 eV. HSE06 wasn't run in that cell, and its energies at those charges are given the same changes. Any other charge takes the change of the nearest one that was repeated.", "As the Fermi level rises through the gap, the defect's charge goes from +1 to 0, then −1. (+1/0) lies 1.16 eV above the valence-band top and 0.32 eV below the conduction-band bottom. (0/−1) lies 1.35 eV above the valence-band top and 0.14 eV below the conduction-band bottom.", "Counting from the valence-band top, the study from r²SCAN's energies, in the same gap, has (+1/0) at 0.98 eV; (0/−1) at 1.27 eV.", "At a charge of +1, it has 4 As at 2.11 Å, where Ga had 4 As at 2.46 Å. At a charge of 0, with one unpaired electron and 39% of the atoms' spin on one C and three As, it has 4 As at 2.13 Å, where Ga had 4 As at 2.46 Å. At a charge of −1, it has 3 As at 1.98 Å, where Ga had 4 As at 2.46 Å (of which 1 As is now 3.35 Å away), and lies 1.1 Å off the site.", "The defect's own relaxation in HSE06 gained 0.01 eV at +1, 0.00 eV at 0 and 0.02 eV at −1.", "At a charge of 0 the defect can capture a hole from the valence-band top, which frees 1.16 eV. The atoms then move, by 1.4 amu^½ Å in mass-weighted distance, and give 0.11 eV to phonons, so the emission peaks at 1.05 eV. By the forces that set off that motion, the phonons' mean energy is 28 meV, and so the Huang–Rhys factor is 3.8. That makes the band 0.13 eV wide at half its height in the cold, and 0.18 eV at 300 K. The two states' parabolas cross 2.6 eV up, which is the classical barrier to capture without light. Any error in HSE06's gap passes into these energies. Stiff modes rule the phonons' mean energy, so the Huang–Rhys factor is a lower bound. This hybrid's light, as it's calculated here, wasn't checked against measurement.", "The search stops at a charge of −1, though the defect may have room for more electrons. So a level may be missing where the Fermi level is high.", "The charge 0 is stable by only 0.10 eV, which is within this method's error, so it may not be stable at all."], "on DD-RSH-CAM": ["Our DFT code then relaxed the perfect cell and four of the defect's structures in DD-RSH-CAM, on the same lattice. The perfect cell's atoms moved by up to 0.01 Å, which gained 0.00 eV, and the defect's structures were given the same moves beforehand. The valence-band top and the gap of 1.71 eV are DD-RSH-CAM's by our DFT code for the crystal's own cell, whose atoms were relaxed likewise, but on a k-mesh and with its symmetry kept. That hardly changed the gap. DD-RSH-CAM's share of exact exchange falls from 100% at short range to 9% at long range, which is the inverse of the crystal's electronic permittivity, and is half way between at 0.4 Å.", "At each structure's end our DFT code searched for a lower electronic state, with the net spin free. The atoms were held in that search, so it can miss a state that is lower only once they have moved. For the states that count it found none more than 0.03 eV lower.", "With r²SCAN, VASP also relaxed the states that are stable or nearly so in a larger supercell, of 128 atoms whose images lie 16.0 Å apart, and corrected them likewise. That changed their energies by +0.02 eV at +1, +0.11 eV at 0 and +0.09 eV at −1. In that cell they and the perfect crystal were last relaxed with four k-points in place of one, which by itself changed their energies by up to 0.04 eV. DD-RSH-CAM wasn't run in that cell, and its energies at those charges are given the same changes. Any other charge takes the change of the nearest one that was repeated.", "As the Fermi level rises through the gap, the defect's charge goes from +1 to 0, then −1. (+1/0) lies 1.14 eV above the valence-band top and 0.57 eV below the conduction-band bottom. (0/−1) lies 1.46 eV above the valence-band top and 0.25 eV below the conduction-band bottom.", "Counting from the valence-band top, the study from r²SCAN's energies, in HSE06's gap of 1.5 eV, has (+1/0) at 0.98 eV; (0/−1) at 1.27 eV. That puts (+1/0) 0.50 eV and (0/−1) 0.22 eV below HSE06's conduction-band bottom.", "At a charge of +1, it has 4 As at 2.10 Å, where Ga had 4 As at 2.46 Å. At a charge of 0, with one unpaired electron and 41% of the atoms' spin on one C and three As, it has 4 As at 2.13 Å, where Ga had 4 As at 2.46 Å. At a charge of −1, it has 3 As at 1.98 Å, where Ga had 4 As at 2.46 Å (of which 1 As is now 3.33 Å away), and lies 1.1 Å off the site.", "The defect's own relaxation in DD-RSH-CAM gained 0.01 eV at +1, 0.01 eV at 0 and 0.04 eV at −1.", "At a charge of 0 the defect can capture a hole from the valence-band top, which frees 1.14 eV. The atoms then move, by 1.4 amu^½ Å in mass-weighted distance, and give 0.12 eV to phonons, so the emission peaks at 1.02 eV. By the forces that set off that motion, the phonons' mean energy is 29 meV, and so the Huang–Rhys factor is 4.3. That makes the band 0.14 eV wide at half its height in the cold, and 0.20 eV at 300 K. The two states' parabolas cross 2.1 eV up, which is the classical barrier to capture without light. Any error in DD-RSH-CAM's gap passes into these energies. Stiff modes rule the phonons' mean energy, so the Huang–Rhys factor is a lower bound. This hybrid's light, as it's calculated here, wasn't checked against measurement.", "The search stops at a charge of −1, though the defect may have room for more electrons. So a level may be missing where the Fermi level is high."]}, "run_times": ["HSE06 single point, with a search for lower states, in our DFT code, 2 runs (64 atoms): 123 to 872 s each on 8 vCPUs (AMD EPYC, Intel Xeon).", "HSE06 relaxation, with a search for lower states, in our DFT code, 5 runs (64 atoms): 283 to 2,613 s each on 8 vCPUs (AMD EPYC, Intel Xeon).", "HSE06 band edges of the host in our DFT code, 2 runs (16 atoms): 48 to 56 s each on 16 vCPUs (Intel Xeon).", "HSE06 relaxation of the host's own cell in our DFT code (16 atoms): 37 s on 16 vCPUs (Intel Xeon).", "DD-RSH-CAM single point, with a search for lower states, in our DFT code, 2 runs (64 atoms): 241 to 904 s each on 8 vCPUs (Intel Xeon).", "DD-RSH-CAM relaxation, with a search for lower states, in our DFT code, 5 runs (64 atoms): 610 to 2,027 s each on 8 vCPUs (AMD EPYC, Intel Xeon).", "DD-RSH-CAM band edges of the host in our DFT code, 2 runs (16 atoms): 64 to 87 s each on 16 vCPUs (AMD EPYC, Intel Xeon).", "DD-RSH-CAM relaxation of the host's own cell in our DFT code (16 atoms): 61 s on 8 vCPUs (AMD EPYC).", "HSE06 single point of a reference in our DFT code, 2 runs (4 atoms): 16 to 28 s each on 8 vCPUs (AMD EPYC).", "r²SCAN single point, with a search for lower states, in our DFT code, 4 runs (64 atoms): 46 to 358 s each on 8 vCPUs (AMD EPYC, Intel Xeon).", "r²SCAN single point of a reference in our DFT code, 2 runs (4 atoms): 4 s each on 8 vCPUs (AMD EPYC).", "G₀W₀ of the host in our DFT code (16 atoms): 36 s on 16 vCPUs (Intel Xeon).", "G₀W₀ of a doped supercell in our DFT code, 2 runs (64 atoms): 77 to 80 s each on 16 vCPUs (AMD EPYC)."]}